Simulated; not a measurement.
{"formula": "Li2AgSnF8", "space_group": "Cmmm", "property": "electric field gradients and quadrupole couplings", "method": {"name": "r²SCAN", "program": "dft", "known_error": "In our tests on 74 crystals, none a known magnet or with a U, 83 quadrupole couplings lay typically 10% from the measured ones, but small ones can be far off, and in four salts with nearly degenerate d orbitals Fe's Mössbauer splittings were mostly 1.6 to 3 times too large."}, "notes": ["The gradients are for atoms at rest. Vzz is the tensor's principal value of largest size. A coupling is the size of eQVzz/h, for the isotope's tabulated quadrupole moment Q (Stone, IAEA, INDC(NDS)-0833, 2021). A site's number counts its element's sites in the structure's order.", "Spin–orbit coupling is left out, which can move the gradients at and beside Sn. In our tests it moved some heavy elements' by next to nothing, and Bi's in Bi₂Se₃ by over half.", "The gradients are those of the magnetic state, whose order, uneven filling of the orbitals or slight distortion can give a site a gradient or an asymmetry that the structure's symmetry forbids. Where it makes a site's atoms differ, the largest is given. An NQR line leaves out the hyperfine field of that order, which would split it.", "The remaining notes are on the crystal's structure and ground state.", "r²SCAN can choose the wrong magnetic order, or give one to a crystal that really has none."], "caution": "The crystal's structure or ground state is in some doubt; see the notes after the results.", "structure": {"cell": {"a": 6.579, "b": 6.592, "c": 6.763}, "sites": [["Li", "4k", 0, 0, 0.233], ["Ag", "2b", 0.5, 0, 0], ["Sn", "2c", 0.5, 0, 0.5], ["F", "4g", 0.1915, 0, 0], ["F", "4h", 0.2036, 0, 0.5], ["F", "8n", 0, 0.2958, 0.2836]], "relaxed_in": "r²SCAN", "starting_structure": "a calculated one from the Alexandria database"}, "values": {"sites": {"Li": {"Vzz_1e21_V_per_m2": 0.057, "asymmetry": 0.77, "Vzz_axis": "along a", "isotope": "7Li", "quadrupole_coupling_size_MHz": 0.056, "highest_NQR_line_MHz": 0.03}, "Ag": {"Vzz_1e21_V_per_m2": 13.8, "asymmetry": 0.31}, "Sn": {"Vzz_1e21_V_per_m2": -6.52, "asymmetry": 0.73}, "F1": {"Vzz_1e21_V_per_m2": 13.3, "asymmetry": 0.26}, "F2": {"Vzz_1e21_V_per_m2": 11.8, "asymmetry": 0.25}, "F3": {"Vzz_1e21_V_per_m2": 10.0, "asymmetry": 0.65}}}, "ground_state": {"method": "r²SCAN", "program": "dft", "energy_above_hull_meV_per_atom": 53, "magnetic_order": "antiferromagnetic"}, "notes_on_the_results": {"notes": ["The remaining notes are on the crystal's structure and ground state.", "Without a U, the gap in r²SCAN of a compound with moments on an open d shell can be several times too narrow."]}, "run_times": {"this_property": ["r²SCAN single point with electric field gradients (24 atoms, 128 k-points, spin-polarised): 27 s on 16 vCPUs (Intel Xeon)."]}}